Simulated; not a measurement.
{"material": "amorphous Ta₂O₅", "defect": "P in place of O", "method": "These results are calculated by density functional theory, in the hybrid HSE06 unless a key names another functional. The film is modelled by 6 periodic cells, with no surface, which were chosen from 8 for a low energy and a wide gap. First the learned potential PET-MAD-S 1.6 quenched them from the melt at about 70 K/ps, with springs to keep hot anions from pairing. r²SCAN then aged each by keeping whichever of over 100 local disturbances lowered it, and r²SCAN+rVV10 relaxed it to zero stress. Plain r²SCAN then relaxed its atoms once more. Each site is a random O atom of a cell. The film only relaxes about the defect, and isn't melted or annealed with it, so an impurity that was there during growth may be bonded otherwise. Our plane-wave PAW DFT code relaxed each charge at fixed volume and spin, first in r²SCAN (500 eV) from distorted starts and from the neighbouring charges' structures, and then in HSE06 (450 eV) from the best of those, at Γ. Spin–orbit coupling and zero-point motion are left out. Charged cells have Kumagai and Oba's correction, and vertical levels that of Gake et al., both in our own code, with the film's dielectric constants from perturbation theory in r²SCAN, at Γ in one to three of its cells.", "known_error": "In our tests, mostly on vacancies, H and main-group guests in oxides and nitrides, a site's thermodynamic level in HSE06 moved by 0.05 eV in VASP at the same structures (root mean square), by 0.2 in a cell four times as large, and by 0.2 with 60% more starts, which moved a mean of six sites by 0.1. Most hardly moved, and a few by 1 eV or more. Those starts moved HSE06's vertical levels by 0.4 eV, and formation energies in both HSE06 and r²SCAN by 0.2, apart from two sites in Si₃N₄. Where we compared them, HSE06's gaps of such cells lay from about 1.5 eV under measured ones (SiO₂ and AlN) to about 1 over (Nb₂O₅), so whether a level near an edge is in a real film's gap isn't settled.", "check_against_measurements": "In HSE06, eleven vertical levels in amorphous oxides were 0.9 eV from measured absorption, photoemission and detrapping energies (root mean square), which misses our bar of 0.6, though an absorption also has the attraction that these leave out. The error in a change was 1.2 eV, against 2.1 for predicting none. HSE06's thermodynamic levels in two silicate glasses failed against redox potentials in melts: under 80% of pairs were in order, and changes were worse than predicting none. A melt compensates each charge and these cells don't, and the errors follow the defect's charge, by about 1 eV for each unit.", "definitions": "A level is the Fermi level at which two relaxed charges are equal in energy, whatever barrier lies between them. A vertical level keeps the atoms of its first charge, and has no attraction between electron and hole. Each method's edges are its own highest filled and lowest empty levels of the same cell with nothing added. They can be tail states, and they and the film's own traps can lie on the miscoordinated atoms that a fast quench leaves. U is the level at which a charge gains an electron less that at which it loses one. It is given only at sites where every carrier is on or beside the defect, so its mean needn't be the difference of the mean levels. A carrier counts as spread if under about half of it lies in a sphere of 15 atoms' volume. So small a cell can't hold a shallow, hydrogen-like state. A state with no unpaired electron is spin-restricted. Each method has its own state of each charge, which is the lowest that it found, except that one with a spread carrier has to be 0.7 eV lower to count, and one with a carrier trapped elsewhere 0.5 eV. Charges that weren't tried can be lower, as the film itself can trap further carriers. A bond is any contact within 0.45 Å of the covalent radii's sum that no third atom bridges at over 80°. Formation energies have the Fermi level at the method's own valence edge, and exchange atoms with black P and O₂ molecules. They leave out what the glass itself gained, where undoing the defect shows a gain. An atom's spin or share is that in its Voronoi cell.", "charges_tried": ["+1", "0", "−1"], "site": "1 of 6", "place_angstrom": [1.31, 8.18, 5.63], "bonds_of_the_O_that_was_there_in_r2scan": "Ta at 2.02, Ta at 2.10, Ta at 2.27 Å", "the_host_cells_atoms_by_number_of_bonds_in_r2scan": {"O": {"2": 53, "3": 22}, "Ta": {"5": 9, "6": 20, "7": 1}}, "structure_before_relaxing_made_from_the_r2scan_host": {"lattice_angstrom": [[11.413, -0.349, -0.217], [-0.349, 11.32, 0.13], [-0.217, 0.13, 11.125]], "positions_angstrom": {"O1": [8.39, 8.03, 9.64], "O2": [5.21, 3.06, 1.51], "O3": [7.69, 10.3, 8.72], "O4": [4.25, 1.83, 8.13], "O5": [6.27, 1.08, 4.28], "O6": [5.85, 6.81, 9.1], "O7": [4.13, 5.44, 6.31], "O8": [10.69, 1.02, 4.06], "O9": [8.63, 0.53, 6.04], "O10": [5.92, 9.08, 10.5], "O11": [3.2, 9.25, 10.87], "O12": [-0.06, 3.34, 7.17], "O13": [9.57, 10.36, 0.02], "O14": [6.86, 10.73, 1.04], "O15": [0.57, 10.47, 2.25], "O16": [1.5, 1.7, 1.94], "O17": [8.65, 8.27, 1.44], "O18": [6.28, 3.87, 9.94], "O19": [6.14, 5.51, 0.68], "O20": [3.11, 7.39, 8.04], "O21": [9.28, 5.94, 2.8], "O22": [1.87, -0.03, 10.65], "O23": [9.98, 3.54, 9.46], "O24": [7.25, 4.32, 3.04], "O25": [9.88, 3.52, 2.8], "O26": [8.43, 2.85, 4.96], "O27": [3.79, 1.83, 3.54], "O28": [4.26, 0.06, 5.82], "O29": [0.79, 9.4, 8.11], "O30": [2.76, 4.32, 2.14], "O31": [4.85, 0.27, 10.2], "O32": [7.99, 2.65, 7.74], "O33": [5.07, 8.6, 1.82], "O34": [8.62, 4.3, 0.26], "O35": [10.56, 4.83, 5.13], "O36": [10.38, 7.06, 7.51], "O37": [-0.1, 9.56, 10.89], "O38": [4.64, -0.11, 1.82], "O39": [7.36, 7.9, 7.12], "O40": [9.51, 7.58, 5.26], "O41": [2.03, 5.76, 4.74], "O42": [10.84, 8.05, 3.03], "O43": [1.51, 5.67, 7.2], "O44": [3.31, 2.27, -0.01], "O45": [3.38, 6.04, 10.67], "O46": [-0.06, 10.22, 5.11], "O47": [5.37, 9.81, 4.08], "O48": [7.79, 2.05, 1.37], "O49": [1.08, 4.5, 9.56], "O50": [0.58, 5.94, 2.25], "O51": [5.66, 3.14, 6.14], "O52": [4.26, 6.37, 3.05], "O53": [8.23, 5.36, 8.29], "O54": [10.3, 0.76, 1.53], "O55": [6.51, 0.71, 7.27], "O56": [1.75, 1.97, 8.68], "O57": [0.87, 3.44, 4.14], "O58": [4.16, 7.89, 5.22], "O59": [0.0, 1.75, 10.65], "O60": [-0.08, 3.71, 1.16], "O61": [7.08, 7.5, 3.71], "O62": [2.76, 10.75, 8.67], "O63": [1.24, 7.51, 9.92], "O64": [10.34, 6.47, 0.13], "O65": [8.16, 1.45, 9.95], "O66": [2.15, 7.98, 2.87], "O67": [8.76, 9.84, 3.85], "O68": [7.89, 5.47, 5.55], "O69": [9.85, 9.88, 6.76], "O70": [5.2, 9.53, 7.87], "O71": [10.32, 0.97, 8.2], "O72": [2.59, 10.44, 4.03], "O73": [3.85, 4.58, 8.75], "O74": [2.52, 3.27, 6.22], "Ta75": [1.1, 9.34, 3.69], "Ta76": [3.37, 2.61, 1.91], "Ta77": [4.61, 0.02, 3.74], "Ta78": [1.64, 9.44, 9.86], "Ta79": [-0.04, 2.52, 2.77], "Ta80": [3.16, 1.22, 9.7], "Ta81": [8.88, 4.51, 4.22], "Ta82": [5.29, 7.96, 3.55], "Ta83": [5.01, 10.03, 0.52], "Ta84": [5.13, 5.49, 10.12], "Ta85": [-0.27, 8.85, 6.7], "Ta86": [9.63, 10.88, 5.09], "Ta87": [9.72, 8.22, -0.1], "Ta88": [4.08, 3.7, 7.03], "Ta89": [6.92, 3.82, 1.33], "Ta90": [2.92, 6.97, 6.23], "Ta91": [0.11, 2.85, 9.08], "Ta92": [0.8, 4.33, 5.88], "Ta93": [10.36, 4.92, 1.32], "Ta94": [4.39, 11.24, 7.65], "Ta95": [8.16, 3.8, 9.28], "Ta96": [2.38, 6.06, 2.94], "Ta97": [8.63, 6.63, 6.84], "Ta98": [8.56, 0.57, 0.56], "Ta99": [8.53, 0.69, 8.09], "Ta100": [6.61, 8.67, 8.83], "Ta101": [0.32, 0.05, 0.55], "Ta102": [9.0, 7.9, 3.32], "Ta103": [2.12, 6.02, 9.21], "Ta104": [7.01, 1.89, 5.72], "P105": [1.31, 8.18, 5.63]}}, "gap_in_hse06_ev": 4.85, "gap_in_r2scan_ev": 3.75, "levels": [{"charges": "+1/0", "above_valence_edge_in_hse06_ev": 3.12, "below_conduction_edge_in_hse06_ev": 1.73, "above_valence_edge_in_r2scan_ev": 2.31}, {"charges": "0/−1", "above_valence_edge_in_hse06_ev": 2.93, "below_conduction_edge_in_hse06_ev": 1.92, "above_valence_edge_in_r2scan_ev": 2.13}, {"charges": "+1/−1", "above_valence_edge_in_hse06_ev": 3.03, "below_conduction_edge_in_hse06_ev": 1.83, "above_valence_edge_in_r2scan_ev": 2.22}], "vertical_levels": [{"from_charge": "+1", "to_charge": "0", "above_valence_edge_in_hse06_ev": 4.8, "below_conduction_edge_in_hse06_ev": 0.05}, {"from_charge": "0", "to_charge": "+1", "above_valence_edge_in_hse06_ev": 0.92, "below_conduction_edge_in_hse06_ev": 3.94}, {"from_charge": "0", "to_charge": "−1", "above_valence_edge_in_hse06_ev": 3.87, "below_conduction_edge_in_hse06_ev": 0.99}, {"from_charge": "−1", "to_charge": "0", "above_valence_edge_in_hse06_ev": 2.03, "below_conduction_edge_in_hse06_ev": 2.82}], "u_by_charge_in_hse06_ev": {"0": -0.19}, "states_in_hse06": [{"charge": "+1", "unpaired_electrons": 0, "carriers": "on or beside the defect", "lowest_of_the_charges_tried_at_fermi_levels": "below 3.03 eV", "formation_energy_in_r2scan_ev": 3.88, "correction_included_in_hse06_ev": 0.18, "bonds_of_the_added_P": "O at 1.73, Ta at 2.52, Ta at 2.61, Ta at 2.66 Å", "new_bonds_between_anions": ["O41–P105 at 1.73 Å"], "unpaired_electrons_tried_in_either_method": [0, 2], "starts": {"HSE06": 1, "r²SCAN": 15}, "largest_force_ev_per_angstrom": 0.017, "relaxed_positions_of_atoms_that_moved_over_0.15_angstrom": {"O2": [5.17, 3.24, 1.44], "O7": [4.31, 5.1, 6.16], "O15": [0.54, 10.82, 2.16], "O16": [1.59, 2.09, 2.13], "O20": [3.4, 7.15, 7.99], "O27": [3.88, 1.95, 3.45], "O29": [0.89, 9.34, 8.0], "O30": [2.92, 4.74, 2.27], "O31": [4.79, 0.24, 10.37], "O33": [5.01, 8.5, 1.94], "O35": [10.38, 4.81, 5.34], "O41": [1.51, 6.11, 4.8], "O42": [10.83, 8.22, 2.82], "O50": [0.47, 6.01, 2.38], "O51": [5.57, 2.89, 6.19], "O52": [3.89, 6.81, 3.92], "O53": [8.25, 5.23, 8.18], "O54": [10.26, 0.87, 1.43], "O56": [1.86, 2.06, 8.76], "O57": [0.76, 3.62, 4.18], "O58": [5.16, 7.88, 5.78], "O59": [0.1, 1.84, 10.73], "O63": [1.34, 7.52, 9.77], "O66": [2.05, 8.19, 2.33], "O68": [7.76, 5.57, 5.44], "Ta75": [1.09, 9.47, 3.38], "Ta76": [3.36, 2.93, 1.96], "Ta80": [3.18, 1.19, 9.85], "Ta82": [5.38, 8.1, 3.74], "Ta88": [3.98, 3.45, 7.07], "Ta90": [3.73, 6.86, 6.19], "Ta96": [2.15, 6.37, 2.95], "Ta101": [0.2, 0.05, 0.39], "P105": [1.52, 7.75, 5.37]}}, {"charge": "0", "unpaired_electrons": 1, "carriers": "on or beside the defect", "formation_energy_in_r2scan_ev": 6.19, "bonds_of_the_added_P": "Ta at 2.49, Ta at 2.54, Ta at 2.56 Å", "atoms_with_most_spin": [{"atom": "P105", "spin": 0.77}], "unpaired_electrons_tried_in_either_method": [1], "starts": {"HSE06": 1, "r²SCAN": 12}, "largest_force_ev_per_angstrom": 0.012, "relaxed_positions_of_atoms_that_moved_over_0.15_angstrom": {"O4": [4.28, 1.64, 8.14], "O6": [5.94, 6.66, 9.12], "O7": [4.36, 5.04, 6.28], "O8": [10.6, 1.09, 3.88], "O9": [8.54, 0.55, 5.77], "O10": [5.82, 8.96, 10.51], "O11": [3.12, 9.26, 11.01], "O14": [6.86, 10.76, 0.89], "O15": [0.32, 10.64, 2.35], "O18": [6.41, 3.8, 9.89], "O20": [3.47, 7.04, 8.11], "O26": [8.26, 2.89, 4.91], "O29": [0.32, 9.79, 8.42], "O32": [8.06, 2.42, 7.47], "O34": [8.66, 4.53, 0.47], "O36": [10.23, 7.19, 7.63], "O37": [-0.02, 9.52, 11.08], "O40": [9.43, 7.76, 5.36], "O43": [1.71, 5.51, 7.2], "O46": [-0.19, 10.31, 5.26], "O47": [5.18, 9.77, 4.1], "O48": [7.82, 2.09, 1.08], "O50": [0.59, 5.99, 2.4], "O51": [5.53, 2.86, 6.22], "O53": [8.23, 5.12, 8.06], "O54": [10.27, 0.88, 1.34], "O55": [6.55, 0.5, 7.19], "O58": [4.56, 7.68, 5.4], "O62": [2.72, 10.6, 8.68], "O63": [1.34, 7.55, 9.65], "O64": [10.51, 6.53, 0.15], "O65": [8.14, 1.31, 9.67], "O67": [8.75, 9.87, 3.67], "O68": [7.91, 5.59, 5.38], "O69": [9.5, 10.2, 6.81], "O70": [5.19, 9.39, 7.91], "O72": [2.42, 10.65, 4.01], "O73": [3.84, 4.35, 8.77], "O74": [2.44, 3.11, 6.12], "Ta84": [5.14, 5.35, 10.05], "Ta85": [-0.59, 9.12, 7.0], "Ta86": [9.6, 10.95, 4.87], "Ta88": [3.94, 3.37, 7.11], "Ta90": [3.38, 6.63, 6.32], "Ta94": [4.42, 11.08, 7.67], "Ta95": [8.12, 3.49, 8.98], "Ta98": [8.56, 0.57, 0.32], "Ta99": [8.66, 0.37, 7.78], "P105": [1.49, 8.3, 5.9]}}, {"charge": "−1", "unpaired_electrons": 0, "lowest_of_the_charges_tried_at_fermi_levels": "above 3.03 eV", "formation_energy_in_r2scan_ev": 8.31, "correction_included_in_hse06_ev": -0.06, "bonds_of_the_added_P": "Ta at 2.40, Ta at 2.46, Ta at 2.51 Å", "unpaired_electrons_tried_in_either_method": [0], "starts": {"HSE06": 1, "r²SCAN": 8}, "largest_force_ev_per_angstrom": 0.022, "relaxed_positions_of_atoms_that_moved_over_0.15_angstrom": {"O4": [4.24, 1.62, 8.12], "O6": [5.96, 6.66, 9.1], "O7": [4.28, 5.05, 6.29], "O8": [10.57, 1.11, 3.92], "O9": [8.5, 0.53, 5.77], "O10": [5.82, 8.95, 10.5], "O11": [3.12, 9.27, 11.01], "O14": [6.88, 10.76, 0.86], "O15": [0.28, 10.65, 2.44], "O18": [6.42, 3.81, 9.87], "O20": [3.48, 7.0, 8.15], "O23": [9.86, 3.44, 9.48], "O26": [8.22, 2.9, 4.93], "O29": [0.2, 9.8, 8.56], "O32": [8.05, 2.41, 7.46], "O34": [8.66, 4.54, 0.49], "O36": [10.28, 7.17, 7.59], "O37": [0.0, 9.5, 11.19], "O40": [9.44, 7.79, 5.35], "O43": [1.69, 5.5, 7.25], "O46": [-0.21, 10.32, 5.25], "O47": [5.12, 9.74, 4.1], "O48": [7.81, 2.09, 1.07], "O50": [0.6, 6.02, 2.38], "O51": [5.51, 2.87, 6.21], "O53": [8.25, 5.12, 8.03], "O54": [10.26, 0.9, 1.37], "O55": [6.51, 0.49, 7.19], "O58": [4.59, 7.6, 5.4], "O62": [2.68, 10.6, 8.69], "O63": [1.33, 7.54, 9.68], "O64": [10.5, 6.53, 0.15], "O65": [8.14, 1.31, 9.67], "O66": [2.18, 8.07, 3.02], "O67": [8.73, 9.87, 3.66], "O68": [7.91, 5.63, 5.36], "O69": [9.53, 10.22, 6.8], "O70": [5.18, 9.38, 7.91], "O72": [2.4, 10.74, 3.86], "O73": [3.84, 4.33, 8.79], "O74": [2.4, 3.09, 6.15], "Ta84": [5.15, 5.35, 10.04], "Ta85": [-0.51, 9.12, 7.0], "Ta86": [9.57, 10.95, 4.88], "Ta88": [3.91, 3.39, 7.1], "Ta90": [3.31, 6.69, 6.34], "Ta94": [4.37, 11.06, 7.64], "Ta95": [8.13, 3.49, 8.96], "Ta98": [8.57, 0.57, 0.32], "Ta99": [8.67, 0.36, 7.77], "Ta104": [6.9, 1.78, 5.66], "P105": [1.61, 8.51, 6.04]}}]}